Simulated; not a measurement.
{"formula": "Ba2YMoO6", "space_group": "C2/m", "property": "infrared spectrum", "method": {"name": "r²SCAN+U (U = 2.7 eV on Mo), from the harmonic vibrations at Γ and the Born charges, with those charges from Berry phases, and with the electronic permittivity in HSE06", "program": "dft", "known_error": "In our tests of r²SCAN on 200 measured infrared and Raman lines of 41 crystals, half of the frequencies were within 1.6% and nine in ten within 7%, soft ones worst, but no intensity was compared with a measurement; none of those tests was on a magnet."}, "notes": ["In our tests HSE06's electronic permittivity was 5% below the measured one in MnO, and 7 to 25% below PBEsol+U's in four oxides.", "By symmetry, the optical modes are 6Ag + 6Bg, seen in Raman spectra alone; and 5Au + 10Bu, seen in infrared spectra alone.", "Only a few kinds of bond are examined in naming a mode's motion, so it may also stretch others.", "The lines are at their harmonic, transverse frequencies. Stability away from Γ wasn't calculated. Intensities are areas, averaged over directions and for a mole of the formula as it's written. A relative one has the largest as 100, and is null where symmetry forbids the line. Brackets give the direction of the field that is absorbed. Only the main shares of the kinetic energy are given.", "The remaining notes are on the crystal's structure and ground state.", "The gap in r²SCAN+U may be too narrow, but a U on Mo or W can also open a gap in a crystal that is really a metal.", "r²SCAN+U can choose the wrong magnetic order, or give one to a crystal that really has none.", "A U can give moments to a compound with one d electron that really has none, as it does the metal SrVO₃, and VO₂, whose ions really pair."], "caution": "Some of these results are doubtful; see the notes after them.", "values": {"infrared_active_lines": 15, "strongest_line_cm-1": 555, "its_intensity_km_per_mol": 2173, "total_intensity_km_per_mol": 12921, "highest_polar_longitudinal_frequency_cm-1": 754, "lines": [{"frequency_cm-1": 23, "symmetry": "Bg", "relative_intensity": null, "raman_active": true, "kinetic_energy": "O 96%", "motion": "turns MoO₆ groups"}, {"frequency_cm-1": 64, "symmetry": "Bg", "relative_intensity": null, "raman_active": true, "kinetic_energy": "O 98%", "motion": "turns MoO₆ groups"}, {"frequency_cm-1": 90, "symmetry": "Ag", "relative_intensity": null, "raman_active": true, "kinetic_energy": "O 90%", "motion": "turns MoO₆ groups"}, {"frequency_cm-1": 99, "symmetry": "Bu (⊥ b)", "relative_intensity": 29, "raman_active": false, "kinetic_energy": "Ba 48%, O 33%"}, {"frequency_cm-1": 100, "symmetry": "Bg", "relative_intensity": null, "raman_active": true, "kinetic_energy": "Ba 97%"}, {"frequency_cm-1": 102, "symmetry": "Bg", "relative_intensity": null, "raman_active": true, "kinetic_energy": "Ba 96%"}, {"frequency_cm-1": 105, "symmetry": "Ag", "relative_intensity": null, "raman_active": true, "kinetic_energy": "Ba 89%"}, {"frequency_cm-1": 113, "symmetry": "Bu (⊥ b)", "relative_intensity": 21, "raman_active": false, "kinetic_energy": "Ba 49%, O 30%"}, {"frequency_cm-1": 119, "symmetry": "Au (∥ b)", "relative_intensity": 21, "raman_active": false, "kinetic_energy": "Ba 49%, O 29%"}, {"frequency_cm-1": 184, "symmetry": "Bu (⊥ b)", "relative_intensity": 35, "raman_active": false, "kinetic_energy": "O 74%, Y 20%", "motion": "bends MoO₆ groups"}, {"frequency_cm-1": 193, "symmetry": "Au (∥ b)", "relative_intensity": 44, "raman_active": false, "kinetic_energy": "O 72%, Y 23%", "motion": "bends MoO₆ groups"}, {"frequency_cm-1": 199, "symmetry": "Bu (⊥ b)", "relative_intensity": 18, "raman_active": false, "kinetic_energy": "O 85%", "motion": "bends MoO₆ groups"}, {"frequency_cm-1": 200, "symmetry": "Bu (⊥ b)", "relative_intensity": 62, "raman_active": false, "kinetic_energy": "O 53%, Y 42%"}, {"frequency_cm-1": 246, "symmetry": "Bu (⊥ b)", "relative_intensity": 18, "raman_active": false, "kinetic_energy": "Y 49%, O 45%"}, {"frequency_cm-1": 248, "symmetry": "Au (∥ b)", "relative_intensity": 14, "raman_active": false, "kinetic_energy": "O 47%, Y 46%"}, {"frequency_cm-1": 310, "symmetry": "Ag", "relative_intensity": null, "raman_active": true, "kinetic_energy": "O 99%", "motion": "bends MoO₆ groups"}, {"frequency_cm-1": 320, "symmetry": "Bg", "relative_intensity": null, "raman_active": true, "kinetic_energy": "O 99%", "motion": "bends MoO₆ groups"}, {"frequency_cm-1": 321, "symmetry": "Bu (⊥ b)", "relative_intensity": 15, "raman_active": false, "kinetic_energy": "Mo 59%, Y 21%, O 20%", "motion": "bends MoO₆ groups"}, {"frequency_cm-1": 327, "symmetry": "Bu (⊥ b)", "relative_intensity": 33, "raman_active": false, "kinetic_energy": "Mo 57%, O 35%", "motion": "bends MoO₆ groups"}, {"frequency_cm-1": 328, "symmetry": "Au (∥ b)", "relative_intensity": 34, "raman_active": false, "kinetic_energy": "Mo 55%, O 38%", "motion": "bends MoO₆ groups"}, {"frequency_cm-1": 344, "symmetry": "Bg", "relative_intensity": null, "raman_active": true, "kinetic_energy": "O 99%", "motion": "bends MoO₆ groups"}, {"frequency_cm-1": 502, "symmetry": "Bu (⊥ b)", "relative_intensity": 76, "raman_active": false, "kinetic_energy": "O 97%", "motion": "stretches Mo–O antisymmetrically"}, {"frequency_cm-1": 503, "symmetry": "Au (∥ b)", "relative_intensity": 75, "raman_active": false, "kinetic_energy": "O 97%", "motion": "stretches Mo–O antisymmetrically"}, {"frequency_cm-1": 540, "symmetry": "Ag", "relative_intensity": null, "raman_active": true, "kinetic_energy": "O 100%", "motion": "stretches Mo–O antisymmetrically"}, {"frequency_cm-1": 555, "symmetry": "Bu (⊥ b)", "relative_intensity": 100, "raman_active": false, "kinetic_energy": "O 93%", "motion": "stretches Mo–O antisymmetrically"}, {"frequency_cm-1": 559, "symmetry": "Ag", "relative_intensity": null, "raman_active": true, "kinetic_energy": "O 100%", "motion": "stretches Mo–O antisymmetrically"}, {"frequency_cm-1": 798, "symmetry": "Ag", "relative_intensity": null, "raman_active": true, "kinetic_energy": "O 100%", "motion": "stretches Mo–O symmetrically"}]}, "structure": {"cell": {"a": 8.292, "b": 8.491, "c": 5.916, "beta": 134.4}, "sites": [["Ba", "4g", 0, 0.2511, 0], ["Y", "2c", 0, 0, 0.5], ["Mo", "2d", 0, 0.5, 0.5], ["O", "4h", 0, 0.2623, 0.5], ["O", "4i", 0.2496, 0, 0.4581], ["O", "4i", 0.2837, 0, 0.025]], "relaxed_in": "r²SCAN+U (U = 2.7 eV on Mo)", "starting_structure": "a calculated one from the Alexandria database"}, "ground_state": {"method": "r²SCAN+U", "program": "dft", "energy_above_hull_meV_per_atom": 0, "magnetic_order": "antiferromagnetic"}, "notes_on_the_results": {"notes": ["The Born charges, as means over directions and each element's atoms, are 2.73 for Ba, 4.93 for Y, 6.45 for Mo and −2.81 for O. A line's dipole needn't follow from the mean Born charges, since their principal values run from −4.89 to −1.80 for O.", "The lowest vibration at Γ, at 23 cm⁻¹, is too near zero to tell whether the crystal would distort."]}, "run_times": {"this_property": ["r²SCAN+U finite-difference Γ-point phonons with their ground state (20 atoms, 72 k-points, spin-polarised): 22 min on 16 vCPUs (Intel Xeon).", "r²SCAN+U single point with Berry-phase polarisation, 19 runs (20 atoms, 245 k-points, spin-polarised): 33 s to 3.3 min each on 16 vCPUs, summing to 35 min.", "HSE06 single point (20 atoms, 30 k-points, spin-polarised): 4.6 min on 16 vCPUs (AMD EPYC).", "HSE06 DFPT permittivity and Born charges with their ground state (20 atoms, 30 k-points, further k-points of its own for the field's response, spin-polarised): 7.1 min on 32 vCPUs (AMD EPYC).", "Together these used 20 vCPU-hours."]}}